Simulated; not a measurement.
{"formula": "Ca2La3Ni2", "space_group": "C2/m", "property": "orbital make-up of the electronic states", "method": {"name": "r²SCAN, with Löwdin's projections of the states", "program": "our DFT code", "known_error": "In our tests on 61 crystals, our DFT code and VASP agreed within 0.05 eV on a centre and 1 point on a share nine times in ten, but another choice of orbitals often changes a share by 10 to 60% of itself, and typically moves a centre by 0.1 eV, or by 0.3 for an early metal's d and 0.7 for a metal's p."}, "notes": ["Our DFT code projects the states on free atoms' orbitals, made orthogonal by Löwdin's method, and our own script averages over energy, so counts and shares are approximate.", "A shell's centre is the mean energy of the middle 80% of its filled states, over all its element's atoms, and its marks are the means around their 10% and 90% points. Its count includes its share of the bonds, so a formally empty shell has one too.", "Energies are from the Fermi level, and states are counted down to −12 eV, or −17 for La 5d. A shell may have gaps between its marks, so its centre is a mean and needn't be a level. Weight in a distant band can pull a mark far out, and the centre too.", "Densities of states are of both spins, and are converged to about 5%, except beside narrow peaks and in dips. Those at the Fermi level are averaged over about 0.1 eV, so beside a steep edge they take in its tail.", "The rest of the states lies in shells that aren't named, such as most elements' outer s, or in no orbital, as between the atoms. Most metals' empty p shells aren't projected on, so their neighbours' counts and shares take in part of that weight.", "The empty d shell of Ca is projected on for the shares, and not for the counts.", "The d shells of Ca and La are wide enough to take in part of the neighbours' states, so their weight in the filled states and at the Fermi level can be too high.", "The f shell of La is empty in the free atom, so its count is mixed in from other states, and its weight in the filled states and at the Fermi level depends much on the projection."], "structure": {"cell": {"a": 13.239, "b": 3.842, "c": 9.551, "beta": 120.48}, "sites": [["Ca", "4i", 0.3229, 0, 0.1946], ["La", "2a", 0, 0, 0], ["La", "4i", 0.1214, 0, 0.4348], ["Ni", "4i", 0.3336, 0, 0.7448]], "relaxed_in": "r²SCAN", "starting_structure": "a calculated one from the Alexandria database"}, "values": {"filled_shells": {"La 5d": {"electrons_per_atom": 2.5, "centre_eV": -1.49, "lower_mark_eV": -2.9, "upper_mark_eV": -0.3}, "La 4f": {"electrons_per_atom": 0.1, "centre_eV": -1.47, "lower_mark_eV": -2.4, "upper_mark_eV": -0.2}, "Ni 3d": {"electrons_per_atom": 8.9, "centre_eV": -1.96, "lower_mark_eV": -2.3, "upper_mark_eV": -1.5}}, "states_at_the_fermi_level_per_eV_per_atom": 0.57, "mean_states_per_eV_per_atom_in_ranges_from_the_fermi_level": {"−1.5 to 0 eV": 0.78, "−0.3 to 0 eV": 0.82, "0 to 0.3 eV": 0.9, "0 to 1.5 eV": 1.26}, "shares_at_the_fermi_level_percent": {"La 5d": 52, "Ca 3d": 16, "Ni 3d": 8, "La 4f": 5, "the rest": 19}, "states_at_the_fermi_level_per_eV_per_atom_of_its_element": {"Ca 3d": 0.32, "La 5d": 0.69, "La 4f": 0.064, "Ni 3d": 0.16}}, "ground_state": {"method": "r²SCAN", "program": "our DFT code", "energy_above_hull_meV_per_atom": 42, "magnetic_order": "none"}, "notes_on_the_results": {"notes": ["Within 1.5 eV of the Fermi level the density of states, per eV and atom and averaged over about 0.1 eV, is highest (1.61) at the upper end of that range. Within 1.5 eV of the Fermi level it is lowest (0.54) at −1.05 eV."]}, "run_times": {"this_property": ["Our DFT code, r²SCAN single point with density of states, 2 runs (7 atoms, 10×10×10 k-mesh, 19×19×19 k-mesh for the density of states): 2.0 to 2.1 min each on 16 vCPUs (AMD EPYC).", "Of these, the runs added for the analysis of the shells (methods run: r²SCAN) used 33 vCPU-minutes.", "Of these, the runs added for the analysis of the Fermi level (methods run: r²SCAN) used 32 vCPU-minutes.", "A calculation may also rest on runs that weren't added for it."]}}